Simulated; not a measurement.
{"formula": "Fr2NaEuBr6", "space_group": "Fm-3m", "property": "band gap", "method": {"name": "HSE06, without phonons or spin–orbit coupling", "program": "dft", "known_error": "We have no test on trivalent europium, whose empty 4f level may set the gap, and in our tests on three chalcogenides of divalent europium, whose gaps start from 4f levels, HSE06 was 1 to 1.5 eV narrower than the measured gap."}, "notes": ["Whether the gap is direct is judged in the zone of the magnetic cell, which is twice as large as the crystal's primitive cell and folds its bands.", "Spin–orbit coupling, which is left out, splits a partly filled f shell, and may change this gap markedly.", "The remaining notes are on the crystal's structure and ground state.", "Nearly all the compounds of Fr from which the hull is built are copies of like elements' compounds, so a missing competing phase is likelier than usual.", "r²SCAN puts Eu's filled 4f levels too high, which narrows the gap of a compound of divalent Eu or closes it, and its volume can be 5% too small. It also binds trivalent Eu too weakly, by about 0.6 eV for each Eu atom beyond its usual error, in our test against measurement.", "r²SCAN+rVV10 can choose the wrong magnetic order, or give one to a crystal that really has none."], "caution": "Some of these results are doubtful; see the notes after them.", "structure": {"cell": {"a": 11.348}, "sites": [["Fr", "8c", 0.25, 0.25, 0.25], ["Na", "4a", 0, 0, 0], ["Eu", "4b", 0.5, 0.5, 0.5], ["Br", "24e", 0.2509, 0, 0]], "relaxed_in": "r²SCAN+rVV10", "starting_structure": "a guess, made by putting other elements into another crystal's structure, with its cell estimated from like compounds, by learned potentials and a fit to DFT's volumes"}, "values": {"band_gap_eV": 1.59, "gap_type": "indirect, but nearly direct", "least_direct_gap_eV": 1.6, "band_gap_with_spin_orbit_eV": null}, "ground_state": {"method": "r²SCAN+rVV10", "program": "dft", "energy_above_hull_meV_per_atom": 0, "band_gap_eV": 0.28, "band_gap_with_spin_orbit_eV": 0.22, "magnetic_order": "antiferromagnetic", "kind_of_order_is_decided_in_this_method": false}, "notes_on_the_results": {"notes": ["HSE06's state is the lower of two that were found with the d or f orbitals filled differently, by 87 meV per atom.", "HSE06 with spin–orbit coupling isn't set up here for magnets. The change that the coupling makes in r²SCAN+rVV10 would leave a gap of 1.53 eV, but what it does to this partly filled shell there needn't hold in HSE06.", "The remaining notes are on the crystal's structure and ground state.", "Its Eu has a moment of about 6 μB, which marks it as trivalent, or nearly so. The real trivalent ion has no moment in its ground state, since its orbital moment, which is left out here, cancels its spin. r²SCAN+rVV10 also puts its one empty majority-spin 4f level at or just above the Fermi level, which closes any real gap or makes it far too narrow.", "The magnetic order is undecided, since the lowest states are too close to rank with confidence. The spins lie 8.0 Å or more apart and hardly couple, so they would be paramagnetic at all but the lowest temperatures.", "A distortion to a lower symmetry strains the crystal by up to 1.3%, which is averaged out in the structure that is given."]}, "run_times": {"this_property": ["HSE06 single point (20 atoms, 2×2×2 k-mesh, spin-polarised): 10 min on 32 vCPUs (Intel Xeon).", "PBEsol+U single point, 4 runs (20 atoms, 4 k-points, spin-polarised): 20 s to 3.6 min each on 4 vCPUs, summing to 4.9 min.", "PBEsol+U search for the lowest filling of the orbitals (20 atoms, 4 k-points, spin-polarised, light settings): 2.4 min on 4 vCPUs (Intel Xeon).", "HSE06 single point (20 atoms, 2×2×2 k-mesh, spin-polarised): 35 s on 32 vCPUs (Intel Xeon).", "Together these used 6.3 vCPU-hours."]}}